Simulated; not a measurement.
{"property": "binding energies and charge levels of a defect pair", "host": "wurtzite AlN", "formula": "AlN", "space_group": "P6_3mc", "defect": "Zr on a site of Al next to Zr on a site of Al", "symbol": "Zr_Al–Zr_Al", "method": "The defects' values and the gaps are calculated by DFT, and not measured. The main ones are the hybrid HSE06's, with PBE0's and r²SCAN's beside them where those were obtained. The program is the DFT code, a plane-wave PAW code, at 420 eV, with one mean-value k-point in each supercell. In every functional the cell is held at r²SCAN's lattice, and the host's sites and the distances between them are r²SCAN's. At each charge r²SCAN relaxed many starts in the small cell (sites, bonds made or broken, spins and random moves), and the best of those in the main cell. HSE06 then relaxed the best few at the charges that might be stable, with further starts where a carrier might settle on one atom. PBE0, whose gap is wider, relaxed HSE06's lowest states again. Charged cells have Kumagai and Oba's correction (Phys. Rev. B 89, 195205), by our own code, with the static permittivity. Band edges are the perfect crystal's in the same functional, a hybrid's from a coarse mesh plus r²SCAN's change to a fine one, and they aren't shifted to the measured gap. As a check of the size, r²SCAN's lowest structures were relaxed again in the large cell. There is no spin–orbit coupling, dispersion term or vibrational energy. Each run's spin is collinear and fixed. Open shells with no net spin were tried only on dangling bonds in a covalent crystal, or where some moments had turned over by themselves. Holes on separate anions were mostly tried only with parallel spins, so their net spin is undecided.", "known_error": "Against 60 measured levels of pairs, most of them in Si and none a deep one in an oxide, this method's HSE06 missed by 0.09 eV on average and by at most 0.42, so close levels or spins may be in the wrong order, and 14 of the 60 came out metastable or at or beyond a band's edge. Against 18 measured binding energies HSE06 missed by 0.21 eV on average and by at most 0.74, nearly always binding too strongly. Other functionals' values weren't checked against measurements. Levels in wide-gap oxides and nitrides are probably less sure, since they move with the share of exact exchange. The large cell moved about 95% of r²SCAN's levels and bindings by 0.09 eV or less, though it tends to move a layered host's further. Searching 61 defects again, with three times the random moves, found a lower state in HSE06 for 5 of them, by 0.2 to 0.5 eV, and at 7 of 183 stable charges.", "definitions": "The two parts are nearest neighbours of their kinds of site, and an interstitial lies beside its partner or on an atom beside it. A binding energy is the separate parts' energy less the pair's, so it's positive where they attract. At a fixed charge the parts share it in the cheapest way that their counted states allow, which may leave a hole (h⁺) or an electron (e⁻) to the crystal. At a given Fermi level each has its own stable charge, and electrons come and go at that level. A neutral defect is the lowest of its neutral state and its charged ones with their carriers given to the crystal, at the band's edge or self-trapped. Each charge has the lowest sites, shape and spin that were found for it, so a level may join states on unlike sites. Levels are thermodynamic. Stable charges, structures and unlabelled values are HSE06's. A level at or just beyond an edge is of a localised state, and may lie inside the real gap, above all where HSE06's is too narrow. Another functional's values are for the same charges, from its own valence band, and may lie outside its own gap. They're left out where no such state was obtained in it, or its lowest isn't counted. A state isn't counted if a carrier has over 30% of its weight spread on the far half of the atoms, so shallow, hydrogen-like levels are missing, and such a donor or acceptor shows as charged across the gap. Nor is one in which the host breaks down at an extreme charge, by joining its anions with more holes than the parts bring or by further atoms leaving their sites, though most that have a milder charge's shape do count, as do most pairs with v_O at +2. Such states weren't searched in full. A state's energy is its cell's less the perfect cell's, with its electrons exchanged at the valence band's top and no reservoir for its atoms. Its nearest atoms are in Å from its middle. An atom's moment is the spin in its share of the cell, which can be a neighbour's dangling bond's. A small v is a vacancy.", "notes_with_values_in_HSE06_unless_they_name_another_method": ["Some of these results are doubtful; see the notes after them."], "band_gap_eV": {"HSE06": 5.6, "PBE0": 6.32, "r2SCAN": 4.88}, "binding_energies": {"at_fixed_charge": [{"reaction": "Zr_Al(+1) + Zr_Al(+1) → Zr_Al–Zr_Al(+2)", "binding_eV": {"HSE06": -0.55, "PBE0": -0.55, "r2SCAN": -0.55, "r2SCAN_in_the_large_cell": -0.53}}, {"reaction": "Zr_Al(0) + Zr_Al(+1) → Zr_Al–Zr_Al(+1)", "binding_eV": {"HSE06": 0.58, "PBE0": 0.58, "r2SCAN": 0.64, "r2SCAN_in_the_large_cell": 0.66}}, {"reaction": "Zr_Al(0) + Zr_Al(0) → Zr_Al–Zr_Al(0)", "binding_eV": {"HSE06": 1.12, "PBE0": 1.11, "r2SCAN": 1.25, "r2SCAN_in_the_large_cell": 1.28}}, {"reaction": "Zr_Al(-1) + Zr_Al(0) → Zr_Al–Zr_Al(-1)", "binding_eV": {"HSE06": 1.59, "PBE0": 1.58, "r2SCAN": 1.68, "r2SCAN_in_the_large_cell": 1.71}}, {"reaction": "Zr_Al(-1) + Zr_Al(-1) → Zr_Al–Zr_Al(-2)", "binding_eV": {"HSE06": 1.34, "PBE0": 1.34, "r2SCAN": 1.4, "r2SCAN_in_the_large_cell": 1.43}}], "by_fermi_level_in_HSE06": [{"fermi_level": "the valence band's top", "reaction": "Zr_Al(+1) + Zr_Al(+1) → Zr_Al–Zr_Al(+2)", "binding_eV": {"HSE06": -0.55}}, {"fermi_level": "mid-gap", "reaction": "Zr_Al(+1) + Zr_Al(+1) → Zr_Al–Zr_Al(+2)", "binding_eV": {"HSE06": -0.55}}, {"fermi_level": "the conduction band's bottom", "reaction": "Zr_Al(-1) + Zr_Al(-1) → Zr_Al–Zr_Al(-2)", "binding_eV": {"HSE06": 1.34}}], "between_neutral_defects_in_HSE06": {"binding_eV": {"HSE06": 1.12}, "with_their_carriers_in_the_crystal": []}, "further_apart_in_r2SCAN": {"charge": 2, "about": "Some pairings beyond nearest neighbours, on the nearest pair's kinds of site, each relaxed once at its spin, with no search. A negative energy means that it's bound more strongly.", "pairings": [{"sites_apart_Å": 4.37, "energy_above_the_nearest_pair_eV": {"r2SCAN": -0.19}}, {"sites_apart_Å": 4.37, "energy_above_the_nearest_pair_eV": {"r2SCAN": -0.18}}, {"sites_apart_Å": 4.37, "energy_above_the_nearest_pair_eV": {"r2SCAN": -0.15}}]}}, "stable_charges_in_HSE06": [2, 1, 0, -1, -2], "charge_transition_levels": [{"transition": "(+2/+1)", "above_valence_band_eV": {"HSE06": 3.46, "PBE0": 3.84, "r2SCAN": 2.88, "r2SCAN_in_the_large_cell": 2.88}, "below_conduction_band_in_HSE06_eV": 2.14}, {"transition": "(+1/0)", "above_valence_band_eV": {"HSE06": 4.05, "PBE0": 4.44, "r2SCAN": 3.45, "r2SCAN_in_the_large_cell": 3.44}, "below_conduction_band_in_HSE06_eV": 1.55}, {"transition": "(0/-1)", "above_valence_band_eV": {"HSE06": 4.78, "PBE0": 5.17, "r2SCAN": 4.23, "r2SCAN_in_the_large_cell": 4.21}, "below_conduction_band_in_HSE06_eV": 0.82}, {"transition": "(-1/-2)", "above_valence_band_eV": {"HSE06": 5.49, "PBE0": 5.88, "r2SCAN": 4.94, "r2SCAN_in_the_large_cell": 4.93}, "below_conduction_band_in_HSE06_eV": 0.1}], "parts_alone": {"Zr_Al": {"stable_charges_in_HSE06": [1, 0, -1], "charge_transition_levels": [{"transition": "(+1/0)", "above_valence_band_eV": {"HSE06": 4.59, "PBE0": 4.97, "r2SCAN": 4.07, "r2SCAN_in_the_large_cell": 4.07}, "below_conduction_band_in_HSE06_eV": 1.01}, {"transition": "(0/-1)", "above_valence_band_eV": {"HSE06": 5.25, "PBE0": 5.64, "r2SCAN": 4.66, "r2SCAN_in_the_large_cell": 4.64}, "below_conduction_band_in_HSE06_eV": 0.35}]}}, "states": [{"method": "HSE06", "charge": 2, "stable_for_fermi_levels_eV": [0.0, 3.46], "net_spin_μB": 0, "structure": "One Zr lies on a 4-fold site of Al, with 5 N at 2.01 to 2.74 Å. One Zr lies on a 4-fold site of Al, with 4 N at 2.03 to 2.05 Å. Those two atoms are 3.26 Å apart.", "energy_eV": {"HSE06": -7299.61}, "of_which_Kumagai_Oba_correction_eV": 1.356, "nearest_atoms": ["Zr 0.82 0.47 -1.33", "Zr -0.82 -0.47 1.33", "N 2.49 -0.55 -1.78", "N 0.77 2.44 -1.78", "N -2.48 0.52 0.72", "N -0.79 -2.41 0.72", "N -0.79 -0.46 3.37", "N -0.92 -0.54 -1.69", "N 0.89 0.51 0.76"], "next_state_found": {"method": "HSE06", "higher_by_eV": {"HSE06": 0.05}, "net_spin_μB": 0, "structure": "One Zr lies on a 4-fold site of Al, with 5 N at 2.01 to 2.94 Å. One Zr lies on a 4-fold site of Al, with 5 N at 2.01 to 2.93 Å. Those two atoms are 3.27 Å apart."}}, {"method": "HSE06", "charge": 1, "stable_for_fermi_levels_eV": [3.46, 4.05], "net_spin_μB": 1, "structure": "One Zr lies on a 4-fold site of Al, with 4 N at 2.04 to 2.09 Å. One Zr lies on a 4-fold site of Al, with 4 N at 2.04 to 2.10 Å. Those two atoms are 3.06 Å apart. Its largest moments, in μB, are 0.29 on Zr and 0.29 on Zr.", "energy_eV": {"HSE06": -7296.15}, "of_which_Kumagai_Oba_correction_eV": 0.48, "nearest_atoms": ["Zr -0.76 -1.33 0.00", "Zr 0.76 1.33 0.00", "N 0.88 -2.34 -0.65", "N 2.46 0.40 -0.64", "N -1.02 0.59 -0.72", "N 0.74 1.39 2.07", "N -0.83 -1.33 2.07", "N -2.53 -2.28 -0.60", "N 0.71 3.33 -0.60"]}, {"method": "HSE06", "charge": 0, "stable_for_fermi_levels_eV": [4.05, 4.78], "net_spin_μB": 2, "structure": "One Zr lies 0.35 Å from a 4-fold site of Al, with 5 N at 2.08 to 2.77 Å. One Zr lies on a 4-fold site of Al, with 5 N at 2.07 to 2.82 Å. Those two atoms are 2.85 Å apart. Its largest moments, in μB, are 0.67 on Zr, 0.58 on Zr and 0.12 on N.", "energy_eV": {"HSE06": -7292.096}, "of_which_Kumagai_Oba_correction_eV": 0, "nearest_atoms": ["Zr -0.75 -0.44 1.14", "Zr 0.75 0.44 -1.14", "N 2.48 -0.58 -1.65", "N 0.74 2.45 -1.65", "N 1.05 0.61 0.99", "N -2.57 0.55 0.83", "N -0.82 -2.51 0.83", "N -1.04 -0.60 -1.62", "N -0.78 -0.45 3.38"], "next_state_found": {"method": "HSE06", "higher_by_eV": {"HSE06": 0.06}, "net_spin_μB": 2, "structure": "One Zr lies on a 4-fold site of Al, with 5 N at 2.07 to 2.92 Å. One Zr lies on a 4-fold site of Al, with 5 N at 2.06 to 2.92 Å. Those two atoms are 2.89 Å apart. Its largest moments, in μB, are 0.60 on Zr, 0.60 on Zr and 0.12 on N."}}, {"method": "HSE06", "charge": -1, "stable_for_fermi_levels_eV": [4.78, 5.49], "net_spin_μB": 1, "structure": "One Zr lies on a 4-fold site of Al, with 5 N at 2.09 to 2.79 Å. One Zr lies 0.49 Å from a 4-fold site of Al, with 5 N at 2.11 to 2.62 Å. Those two atoms are 2.79 Å apart. Its largest moments, in μB, are 0.35 on Zr and 0.18 on Zr.", "energy_eV": {"HSE06": -7287.315}, "of_which_Kumagai_Oba_correction_eV": -0.068, "nearest_atoms": ["Zr 0.76 0.45 -1.08", "Zr -0.76 -0.45 1.08", "N 2.50 -0.61 -1.57", "N 0.72 2.49 -1.57", "N 1.06 0.62 1.08", "N -2.60 0.58 0.91", "N -0.81 -2.55 0.91", "N -1.08 -0.63 -1.51", "N -0.79 -0.46 3.47"], "next_state_found": {"method": "HSE06", "higher_by_eV": {"HSE06": 0.21}, "net_spin_μB": 1, "structure": "One Zr lies on a 4-fold site of Al, with 5 N at 2.07 to 2.86 Å. One Zr lies on a 4-fold site of Al, with 5 N at 2.07 to 2.86 Å. Those two atoms are 2.82 Å apart. Its largest moments, in μB, are 0.32 on Zr and 0.32 on Zr."}}, {"method": "HSE06", "charge": -2, "stable_for_fermi_levels_eV": [5.49, 5.6], "net_spin_μB": 0, "structure": "One Zr lies on a 4-fold site of Al, with 5 N at 2.13 to 2.73 Å and 1 Zr at 2.73 Å. One Zr lies 0.56 Å from a 4-fold site of Al, with 5 N at 2.09 to 2.62 Å. Those two atoms are 2.73 Å apart.", "energy_eV": {"HSE06": -7281.821}, "of_which_Kumagai_Oba_correction_eV": 0.262, "nearest_atoms": ["Zr 0.00 -0.83 -1.08", "Zr 0.00 0.83 1.08", "N 0.00 -1.25 1.13", "N -1.80 -1.88 -1.51", "N 1.80 -1.89 -1.51", "N -1.81 2.01 0.99", "N 1.81 2.01 0.99", "N 0.00 1.30 -1.49", "N 0.00 0.93 3.55"], "next_state_found": {"method": "HSE06", "higher_by_eV": {"HSE06": 0.43}, "net_spin_μB": 2, "structure": "One Zr lies on a 4-fold site of Al, with 4 N at 2.11 to 2.27 Å and 1 Zr at 2.66 Å. One Zr lies on a 4-fold site of Al, with 4 N at 2.12 to 2.27 Å and 1 Zr at 2.66 Å. Those two atoms are 2.66 Å apart. Its largest moments, in μB, are 0.61 on Zr and 0.60 on Zr."}}, {"method": "HSE06", "charge": -3, "stable_for_fermi_levels_eV": null, "net_spin_μB": 1, "structure": "One Zr lies 0.30 Å from a 4-fold site of Al, with 5 N at 2.17 to 2.72 Å, 1 Zr at 2.75 Å and 1 Al at 2.79 Å. One Zr lies 0.58 Å from a 4-fold site of Al, with 5 N at 2.08 to 2.58 Å and 1 Al at 2.70 Å. Those two atoms are 2.75 Å apart. Its largest moments, in μB, are 0.34 on Zr.", "energy_eV": {"HSE06": -7275.451}, "of_which_Kumagai_Oba_correction_eV": 0.95}], "search": {"charges_tried": [-4, -3, -2, -1, 0, 1, 2, 3, 4], "r2SCAN_relaxations_in_the_small_cell": 464, "r2SCAN_relaxations_in_the_main_cell": 53, "HSE06_relaxations": 14}, "host_crystal": {"lattice": "relaxed in r²SCAN", "primitive_cell_Å": ["3.1066 0.0000 0.0000", "-1.5533 2.6904 0.0000", "0.0000 0.0000 4.9785"], "atoms_Å": ["Al 0.0000 1.7936 0.0010", "Al 1.5533 0.8968 2.4902", "N 0.0000 1.7936 1.9008", "N 1.5533 0.8968 4.3900"], "static_permittivity_in_r2SCAN_xx_yy_zz": [7.7, 7.7, 9.1], "supercells": {"small": {"atoms": 72, "nearest_image_Å": 9.6}, "main": {"atoms": 160, "nearest_image_Å": 12.4, "matrix": [[-4, 0, 0], [1, -2, 2], [2, 5, 0]], "k_point": [0.188, 0.145, 0.25]}, "large": {"atoms": 320, "nearest_image_Å": 15.9}}}, "notes_on_the_results": {"notes_with_values_in_HSE06_unless_they_name_another_method": ["Zr_Al–Zr_Al(0) has another spin within 0.1 eV, so its spin is undecided."]}, "run_times": ["search of many r²SCAN relaxations, four at a time, in the small cell, 11 runs (72 atoms): 312 to 973 s each on 16 vCPUs (AMD EPYC).", "r²SCAN relaxation, in the main cell, 57 runs: 26 to 229 s each on 8 vCPUs (AMD EPYC, Intel Xeon).", "HSE06 band edges, in the primitive cell (4 atoms): 8 s on 32 vCPUs (AMD EPYC).", "r²SCAN band edges, in the primitive cell, 2 runs (4 atoms): 6 to 10 s each on 32 vCPUs (AMD EPYC).", "HSE06 relaxation, in the main cell, 15 runs: 5 to 10 s each on one H100.", "r²SCAN relaxation, in the large cell: 29 s on 32 vCPUs (AMD EPYC).", "r²SCAN relaxation, in the large cell, 5 runs: 5 to 6 s each on one H100.", "PBE0 relaxation, in the main cell, 6 runs: 4 to 8 s each on one H100.", "PBE0 band edges, in the primitive cell (4 atoms): 9 s on 32 vCPUs (AMD EPYC)."]}